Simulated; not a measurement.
{"formula": "KNaAs3", "space_group": "Fmmm", "property": "Bader charges", "method": {"name": "r²SCAN+rVV10, with Bader's analysis of the density", "program": "our DFT code", "known_error": "In our tests on over 100 crystals, our DFT code's and VASP's mean charges of an element differed by 0.01 e in the median, and by about 0.3 e at most, in perchlorates, where our DFT code's match a calculation with all the electrons."}, "notes": ["Sites are numbered by element in the order of the structure's list, and are given only where an element's atoms differ by 0.05 e or more.", "A Bader charge is not an oxidation state: in a salt it's usually smaller, and in an alloy it also counts how the atoms share the space.", "Our own script averages the atoms' charges, and gives any maximum of the density on a bond between two like atoms of a non-metal or metalloid to those atoms."], "caution": "The crystal's structure or ground state is in some doubt; see the notes after the results.", "structure": {"cell": {"a": 8.908, "b": 9.316, "c": 12.985}, "sites": [["K", "8h", 0, 0.2346, 0], ["Na", "8f", 0.25, 0.25, 0.25], ["As", "8i", 0, 0, 0.3112], ["As", "16n", 0.2299, 0, 0.408]], "relaxed_in": "r²SCAN+rVV10", "starting_structure": "a calculated one from the Open Quantum Materials Database"}, "values": {"mean_charges_e": {"K": 0.78, "Na": 0.84, "As": -0.54}, "charges_of_unlike_sites_e": {"As1": -0.49, "As2": -0.56}, "mean_basin_volumes_Å3": {"K": 21.3, "Na": 10.6, "As": 34.3}}, "ground_state": {"method": "r²SCAN+rVV10", "program": "our DFT code", "energy_above_hull_meV_per_atom": 23, "magnetic_order": "none"}, "notes_on_the_results": {"notes": ["The remaining notes are on the crystal's structure and ground state.", "In r²SCAN+rVV10, a gap as narrow as this crystal's is often half the real one, or less."]}, "run_times": {"this_property": ["Our DFT code, r²SCAN+rVV10 single point with Bader charges (10 atoms, 147 k-points): 44 s on 4 vCPUs (Intel Xeon)."]}}